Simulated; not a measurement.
{"fragment": "SiH2Cl", "formula": "SiH2Cl", "covered_by": "Br*, 10 in the cell, or 7.4 a nm²", "face": "Mo₃Si(110)", "about": "Part of a network of reactions for the thermal atomic layer deposition of Mo3Si on itself. The slab was cut from the crystal at rev-vdW-DF2's lattice (a = 4.891 Å), and is 6.7 Å thick, with its lowest 44% of atoms held and Si outermost. In rev-vdW-DF2 it had the lowest surface energy of 15 endings of 5 low-index faces that aren't polar, each in its smallest cell, at chemical potentials midway between those of the film's equilibria with its two neighbouring solids. In rev-vdW-DF2's tests of this slab with Cl, CO and an adatom, a finer k-mesh than the energies' moved an energy of adsorption by up to 0.008 eV (0.5%), a wider cell (where the site was the same) by 0.005 eV (0.3%), and more held layers by 0.05 eV (3.1%), where the percentages are of those energies' mean size.", "method": "Plane-wave PAW DFT in our DFT code. rev-vdW-DF2 made the structures and vibrations, from starts that learned potentials proposed, and r²SCAN+rVV10, optB88-vdW and RPBE are single points on those structures. optB88-vdW is close kin to rev-vdW-DF2, so their agreement shows little. RPBE has no dispersion, so it binds large fragments too weakly, to the slab and to each other. A star marks what is adsorbed. Energies are electronic, with no zero-point energy unless they say so. PET-MAD ran with D3 dispersion. The slab is Mo48Si24, with its lowest 32 atoms held, in a cell of 1.35 nm² by 25 Å, with a dipole correction. Its k-mesh is 2×2 shifted for structures and 3×3 shifted for energies, which are extrapolated from a Gaussian smearing of 0.2 eV. Each energy had a search for lower electronic states. rev-vdW-DF2's also tested for a magnet, and the other methods have spin only where it found one. In a bond or a structure the slab's atoms are marked (s) and the layer's (l), and z is from the slab's highest atom under the layer alone. Atoms count as bonded within 1.22 times the sum of their covalent radii plus 0.1 Å, and hollows of different stacking aren't told apart. Wavenumbers are with the slab held still, so by the reduced mass the stretch of a bond to one of its atoms is too low, by up to about half where that atom is much the lighter. The layer is held still too, so the stretch of a heavy atom's bond to one of its light atoms can be several times too low. The layer's copies are spectators, and whatever the equation names is added to them. Every structure has that same count, which stay whole on the slab but are arranged anew, and its energy is taken against the layer alone, as its own search arranged it, which needn't be the lowest way. What is added can squeeze the spectators into the rest of a small cell, which can cost more than on a wide face at this coverage. Only a metal atom that is added, bare or in a complex, may bond to spectators, and not if one of its ligands is their like. Any other bond to one counts as another species, and so as another step. Whether such a layer would form, or last at a process's temperature, isn't tested here.", "the_layer_alone_in_rev-vdW-DF2": {"copies_by_their_bonds": {"Br to 1 Mo and 1 Si": 6, "Br to 1 Mo": 2, "Br to 1 Si": 2}}, "known_errors": ["Against 9 binding energies of H, O and small molecules on Ru, Rh and Ir, derived from measurements, the mean absolute error was 0.33 eV (29% of the mean size) in rev-vdW-DF2, 0.49 (43%) in r²SCAN+rVV10, 0.33 (29%) in optB88-vdW and 0.29 (25%) in RPBE. In rev-vdW-DF2, all of them were too strong. RPBE's error is mostly that of NH₃ and two alkanes, which it binds too weakly or not at all. In rev-vdW-DF2, 7 differences between them of over 0.2 eV (0.61 on average) were 25% off, and 100% had the right sign. So rev-vdW-DF2 missed our pass mark (0.2 eV and 25%, with differences under 50% off and 85% right in sign). Trends between faces are barely tested. No measured case had a halogen, a precursor or a large ligand, or was on Mo or a compound.", "That check is of clean faces. Among spectators only two values were checked, water's binding among O on Ru and CO's barrier to burning among O on Rh (with 0.44 of a layer, against the measured 0.5), and the mean absolute error was 0.18 eV (20% of the mean size) in rev-vdW-DF2, 0.33 (37%) in r²SCAN+rVV10, 0.18 (21%) in optB88-vdW and 0.27 (30%) in RPBE. These are too few for a pass.", "A lower arrangement may exist. A fragment that is no step's reactant has seldom had such a start.", "Of 161 random states and tops on covered faces, a search twice as long from another seed found one lower by over 0.1 eV for 29 (18%), by 1.12 eV at most, and only a higher one for 25. It found one for 1 of the 2 that had none.", "In 14 random cases with no spin in the narrower cells, VASP's r²SCAN+rVV10 gave the saddles' heights over their two ends within 0.008 eV of this program's on average (1.0% of their mean size), and 0.04 eV at worst."], "search": "The learned potential PET-MAD relaxed 64 starts, and then 32 changes to the lowest. Some were set aside, as it bonded to a spectator (16 starts); a spectator rose out of contact with the slab (11 starts). Another learned potential relaxed the lowest again. DFT relaxed 5 of the proposed structures.", "reaction": "SiH4(g) + HCl(g) → SiH2Cl* + 1.5 H2(g)", "its_energy_eV": {"covered": {"rev-vdW-DF2": -0.45, "r²SCAN+rVV10": -0.52, "optB88-vdW": -0.37, "RPBE": 0.71, "range": "1.23 eV, 240% of their mean size (0.15 eV without RPBE)", "signs": "differ, but only by RPBE's"}, "clean": {"rev-vdW-DF2": -1.98, "r²SCAN+rVV10": -2.02, "optB88-vdW": -1.93, "RPBE": -1.35}}, "rise_from_the_clean_face_eV": {"rev-vdW-DF2": 1.53, "r²SCAN+rVV10": 1.5, "optB88-vdW": 1.56, "RPBE": 2.06, "range": "0.56 eV, 34% of their mean size (0.06 eV without RPBE)", "signs": "agree"}, "in_rev-vdW-DF2": {"bonded": "Si to 1 Mo and 1 Si; H to 1 Mo", "bonded_on_the_clean_face": "Si to 2 Mo and 2 Si; H to 1 Mo", "bonds_to_the_slab_Å": {"Si1–Si(s)": [2.49], "Si1–Mo(s)": [2.53], "H3–Mo(s)": [1.83]}, "own_bonds_Å": {"Si1–H2": 1.47, "Si1–H3": 1.65, "Si1–Cl4": 2.05}, "bader_charge_e": 0.01, "bader_charges_e": {"Si1": 1.87, "H2": -0.6, "H3": -0.53, "Cl4": -0.72}, "work_function_eV": {"the_layer_alone": 5.41, "with_it": 5.32}, "wavenumbers_cm-1": "79 111 125 196 283 495 526 613 775 1286 1511 2262", "to_the_nearest_spectators_Å": ["Si1–Br(l) 3.05", "Cl4–Br(l) 3.45", "Cl4–Br(l) 3.46"], "structure_Å": "Si1 0.00 0.00 1.71; H2 1.05 0.59 2.55; H3 -0.97 1.21 1.16; Cl4 -1.15 -1.14 2.97; Mo(s) -0.74 0.76 -0.59; Si(s) 0.82 -1.31 -0.24; Br(l) 2.06 -2.25 1.69; Br(l) -3.50 1.29 2.27; Br(l) -1.28 -4.40 1.85"}, "run_times": ["a search for a fragment's layers with the learned potential PET-MAD (92 atoms): 2,892 s on 16 vCPUs (AMD EPYC).", "anneals by molecular dynamics, and relaxations with a learned potential, and not DFT (82 atoms): 86 s on one shared H100.", "relaxations with a learned potential, and not DFT, 2 runs (82 to 86 atoms): 2 s each on one shared H100.", "rev-vdW-DF2 relaxation of a slab in our DFT code, 10 runs (82 to 86 atoms): 75 to 258 s each on 16 vCPUs (AMD EPYC, Intel Xeon).", "rev-vdW-DF2 single point on a slab in our DFT code, with a search for lower electronic states, 4 runs (82 to 86 atoms): 21 to 417 s each on 16 vCPUs (AMD EPYC).", "a search for a fragment's poses with the learned potential PET-MAD (76 atoms): 143 s on 16 vCPUs (AMD EPYC).", "a search for a fragment's poses among spectators with the learned potential PET-MAD (86 atoms): 218 s on 16 vCPUs (AMD EPYC).", "r²SCAN+rVV10 single point on a slab in our DFT code, with a search for lower electronic states, 2 runs (82 to 86 atoms): 125 to 169 s each on 16 vCPUs (AMD EPYC).", "optB88-vdW single point on a slab in our DFT code, with a search for lower electronic states, 2 runs (82 to 86 atoms): 44 to 62 s each on 16 vCPUs (AMD EPYC).", "RPBE single point on a slab in our DFT code, with a search for lower electronic states, 2 runs (82 to 86 atoms): 65 to 86 s each on 16 vCPUs (Intel Xeon).", "rev-vdW-DF2 force constants of an adsorbate by finite differences in our DFT code (86 atoms): 295 s on 16 vCPUs (AMD EPYC)."]}